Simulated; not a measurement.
{"formula": "C15H13NO5S", "space_group": "P-1", "property": "effective masses", "method": {"name": "r²SCAN+rVV10 without spin–orbit coupling or phonons, as the bare bands' conductivity masses, averaged over each edge's carriers at 300 K", "program": "The DFT code and BoltzTraP2 26.3.1"}, "notes": ["A carrier's mass is the harmonic mean over directions.", "The distance to the next band is the least at one k-point, among the states within 0.1 eV of the edge.", "A density-of-states mass gives the effective density of states at 300 K, and can lie under the conductivity mass where a band isn't parabolic.", "Values are capped at 50 mₑ. A heavier mass is only rough, and the interpolation's noise can make it far too light.", "Coordinates of k are in the reciprocal axes of the conventional cell."], "caution": "The crystal's structure or ground state is in some doubt; see the notes after the results.", "structure": {"cell": {"a": 6.631, "b": 6.965, "c": 15.347, "alpha": 86.95, "beta": 80.66, "gamma": 74.37}, "sites": [["C", "2i", 0.0152, 0.0114, 0.1833], ["C", "2i", 0.0344, 0.1755, 0.1287], ["C", "2i", 0.0967, 0.7689, 0.9371], ["C", "2i", 0.1276, 0.0957, 0.8272], ["C", "2i", 0.182, 0.2942, 0.1365], ["C", "2i", 0.2416, 0.8713, 0.9471], ["C", "2i", 0.2451, 0.336, 0.4508], ["C", "2i", 0.2558, 0.0376, 0.8931], ["C", "2i", 0.3077, 0.2551, 0.2127], ["C", "2i", 0.3133, 0.7427, 0.5749], ["C", "2i", 0.3527, 0.2655, 0.5211], ["C", "2i", 0.3577, 0.3686, 0.3692], ["C", "2i", 0.4095, 0.3088, 0.8601], ["C", "2i", 0.4223, 0.6694, 0.6444], ["C", "2i", 0.4279, 0.7712, 0.4932], ["H", "2i", 0.1122, 0.9634, 0.235], ["H", "2i", 0.0827, 0.6434, 0.9802], ["H", "2i", 0.0744, 0.3677, 0.4589], ["H", "2i", 0.139, 0.2217, 0.784], ["H", "2i", 0.1426, 0.7757, 0.5839], ["H", "2i", 0.2981, 0.1251, 0.2538], ["H", "2i", 0.2536, 0.4157, 0.8683], ["H", "2i", 0.2681, 0.2445, 0.5858], ["H", "2i", 0.3441, 0.8297, 0.9971], ["H", "2i", 0.3341, 0.6417, 0.7076], ["H", "2i", 0.4727, 0.2501, 0.1873], ["H", "2i", 0.4658, 0.2763, 0.7901], ["H", "2i", 0.521, 0.3685, 0.8877], ["O", "2i", 0.0185, 0.5096, 0.6832], ["O", "2i", 0.1245, 0.8469, 0.4281], ["O", "2i", 0.2036, 0.4318, 0.0857], ["O", "2i", 0.3999, 0.1297, 0.9086], ["O", "2i", 0.4154, 0.8799, 0.3493], ["N", "2i", 0.3143, 0.8379, 0.4188], ["S", "2i", 0.2089, 0.4755, 0.2825]], "relaxed_in": "r²SCAN+rVV10", "starting_structure": "a measured one from the Crystallography Open Database"}, "values": {"electron_mass_mₑ": 8.0, "electron_masses_by_direction_mₑ": {"at 12° from the normal to the ac plane": 4.0, "at 11° from a": 8.2, "normal to the ab plane": "over 50"}, "electron_density_of_states_mass_mₑ": 6.1, "effective_density_of_conduction_states_at_300_K_per_cm3": 3.8e+20, "conduction_bottom_at": "zone-boundary point k = (0.5, 0.5, 0.5)", "distance_to_the_next_conduction_band_eV": 0.18, "hole_mass_mₑ": 6.1, "hole_masses_by_direction_mₑ": {"at 4° from a": 2.2, "at 4° from the normal to the ac plane": 26, "normal to the ab plane": "over 50"}, "hole_density_of_states_mass_mₑ": 6.9, "effective_density_of_valence_states_at_300_K_per_cm3": 4.6e+20, "valence_top_at": "near k = (0.03, −0.17, 0.42)", "distance_to_the_next_valence_band_eV": 0.07}, "ground_state": {"method": "r²SCAN+rVV10", "program": "dft", "energy_above_hull_meV_per_atom": 349, "magnetic_order": "none"}, "notes_on_the_results": {"notes": ["Electrons, whose edge lies at the zone-boundary point k = (0.5, 0.5, 0.5): 3.98 mₑ at 12° from the normal to the ac plane, 8.25 at 11° from a and 2600 normal to the ab plane, with a harmonic mean of 8.04. Their density-of-states mass, with all bands and valleys, is 6.12 mₑ. At the edge's own wavevector, the next band lies 0.43 eV higher. Among the states within 0.1 eV of the edge, that vertical distance falls to about 0.18 eV.", "Holes, whose edge lies at a point near k = (0.03, −0.17, 0.42): 2.21 mₑ at 4° from a, 26.2 at 4° from the normal to the ac plane and 200 normal to the ab plane, with a harmonic mean of 6.06. Their density-of-states mass, with all bands and valleys, is 6.93 mₑ. At the edge's own wavevector, the next band lies 0.10 eV lower. Among the states within 0.1 eV of the edge, that vertical distance falls to about 0.07 eV.", "The remaining notes are on the crystal's structure and ground state.", "Its volume ends 7% smaller and its cell's b ends 6% shorter than in the measured structure from which it began. The calculation leaves out thermal and zero-point expansion.", "In our tests on crystals of molecules, so narrow a gap in r²SCAN+rVV10 was typically 25 to 40% narrower than HSE06's, which may itself be too narrow."], "on_the_method": {"known_error": "We have no test on crystals of molecules or on bands as narrow as its electrons' and holes', whose masses depend strongly on the functional, and whose real carriers often hop as small polarons."}}, "run_times": {"this_property": ["r²SCAN+rVV10 single point with band energies, 5 runs (70 atoms, 18 k-points): from 11 s (bands at 1 k-point) to 70 s (bands at 320 k-points) on 16 vCPUs, summing to 3.1 min.", "BoltzTraP2, band interpolation and Boltzmann transport (70 atoms, 5 bands, 313 irreducible k-points): 3 s on 4 vCPUs (AMD EPYC).", "Together these used 51 vCPU-minutes."]}}